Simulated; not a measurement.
{"material": "amorphous SiO₂/largely crystalline HfO₂ with an oxide layer of 75% Ho and 25% Ti", "family": "dipole layers between amorphous silica and largely crystalline hafnia", "design": {"dopant": "Ti", "codopant": "Ho", "share": 75}, "added_cations_1e14_per_cm2": {"Ho": 5.44, "Ti": 1.81}, "method": "Learned potentials made this structure. NEP89 quenched the two films, and PET-MAD relaxed them, and then, with every mass set to 25 u, melted the middle of the stack at 5000 K, held it at 3200 K for 4.5 ps, cooled it to 1400 K in 9 ps and then to 100 K, and relaxed it. r²SCAN in our DFT code at 500 eV (PAW, Γ point, dipole correction) then relaxed it for up to 12 steps, towards 0.12 eV/Å. Atoms tagged 0 stayed where the potentials put them, and those tagged 2 moved as one body. The undoped stacks' and crystalline oxides' values were calculated beforehand in our DFT code, with the same PAW files. A threshold shift is the vacuum step of a blank, which is the same stack with a layer of HfO₂, less this stack's. The learned potential is poor for open 4f shells, so it melted Y in place of Ho, and only the DFT relaxation tells the two apart. There Ho is trivalent, with its 4f electrons held in the core, so their levels are left out of the gap.", "check_against_measurements": "This method missed its check: for six elements, differences between mean shifts were 0.32 V off, where 0.25 was allowed and predicting no change gives 0.44. That supports a large change's direction, and not its size. The other quantities are unchecked. No measured shift was compared for Ho. Measured with Ti alone, in other stacks: about +0.25 V for 1 nm of its oxide (Maeng et al., Applied Physics Letters 96, 082905, 2010).", "limits": "There is no silicon channel, gate metal or fixed charge, and the layer was put at the interface by hand. The potentials have no explicit long-range electrostatics. PET-MAD's energies favour large dipoles more than r²SCAN's do, so it probably exaggerates differences between layers. The slab's free faces can set its gap. The melt's height is fixed by an assumed volume for each oxide, which the added thickness mostly repeats.", "note": "This is one small glass. Its step scatters from glass to glass by 0.6 to 1.2 V, depending on the layer, so only the mean of many is a prediction. A state's shares are as our DFT code divides it among the atoms, and another division would give other shares.", "caution": "Some of these results are doubtful; see the notes after them.", "zero_of_the_shifts": "The blank only adds HfO₂ to HfO₂, which should shift nothing, yet its vacuum step lies 0.26 ± 0.05 V from that of the stack with no layer, for an unknown cause. So the zero of these shifts is unsure by about that much, and those from the blank were mostly more negative than the measured ones. This layer's mean shift is negative from the blank and positive from the stack with no layer, so the calculation doesn't show which way it moves a threshold.", "threshold_shift_of_all_cells_V": {"mean": -0.199, "standard_error": 0.074, "cells": 127, "mean_from_the_stack_with_no_layer": 0.061}, "r2SCAN": {"vacuum_step_hafnia_less_silica_eV": -0.923, "slab_gap_eV": 3.507, "highest_filled_state_shares": {"Si": 0.0, "O": 0.95, "Hf": 0.04, "Ti": 0.0, "Ho": 0.0}, "lowest_empty_state_shares": {"Si": 0.01, "O": 0.22, "Hf": 0.01, "Ti": 0.74, "Ho": 0.01}, "threshold_shift_V": -0.771, "largest_force_left_eV_per_angstrom": 0.341, "dopants": {"Ho": {"effective_coordination_number": 5.5, "oxygen_bond_angstrom": 2.243, "share_of_its_oxygens_on_Si": 0.41, "share_of_its_oxygens_on_Hf": 0.7}, "Ti": {"effective_coordination_number": 3.89, "oxygen_bond_angstrom": 1.83, "share_of_its_oxygens_on_Si": 0.5, "share_of_its_oxygens_on_Hf": 0.25}}, "Si_O_Si_bridges": 41, "oxygens_on_one_Si": 14, "O_O_bonds": 0}, "structure_from_the_learned_potentials": {"cell_angstrom": [10.5, 10.5, 29.0], "elements": "Si O O O O O Si O O O O O Si Si O Si O O O Si O O O Si O Si Si Si O O Si Si O Si Si Si O O O Si Si O Si O O Si O O O O O Si O Si O O O O Si O Si O Si O O O O O O O O O O O O O O O Hf Hf O O O O O Hf Hf Hf Hf O O O O O O O Hf O Hf Hf O Hf O Hf Hf O O O O O Hf O O O O O O Hf O O O Hf O O Hf Hf O Hf O O Hf O Hf Hf O Hf O O O O O O Hf Hf O Ti O O Ho O O Ho O Ho Ho Ho Ti Ho O O O O O O O", "tags": "110111110011111110000100100001110110001000001000001010101010001011100111111222121221212111212211212222212221112112122112121111122212212211122211111111111111111111111", "positions_angstrom": [[9.87, 1.003, 11.829], [1.672, 5.444, 10.292], [5.498, 1.942, 7.749], [3.109, 6.168, 15.604], [7.855, 4.801, 11.693], [3.707, 7.197, 10.246], [2.401, 6.583, 9.415], [4.944, 4.211, 13.98], [8.62, 5.064, 6.65], [3.021, 6.167, 7.956], [4.321, 2.077, 12.479], [10.364, 4.375, 12.087], [5.153, 7.946, 10.535], [8.887, 3.821, 12.564], [5.184, 2.022, 15.135], [6.719, 8.308, 14.986], [8.62, 7.42, 11.415], [2.45, 4.68, 5.746], [6.457, 4.384, 7.978], [3.416, 8.642, 6.21], [3.221, 0.674, 7.389], [8.054, 5.94, 9.295], [1.993, 8.897, 7.006], [6.089, 3.212, 6.927], [9.17, 9.957, 12.084], [8.752, 9.887, 7.272], [2.376, 6.126, 6.441], [6.188, 8.374, 7.761], [5.011, 3.895, 5.924], [3.84, 1.755, 9.89], [1.404, 4.564, 11.655], [3.69, 2.806, 11.148], [9.232, 0.253, 5.972], [7.716, 6.188, 10.866], [9.085, 8.399, 12.644], [0.744, 7.982, 7.533], [3.233, 3.182, 7.742], [9.786, 8.64, 7.444], [1.191, 7.632, 9.072], [7.53, 5.58, 7.765], [8.826, 3.444, 6.551], [0.48, 1.343, 7.589], [0.002, 1.269, 6.03], [3.533, 9.895, 5.18], [2.097, 3.119, 11.411], [3.462, 3.5, 6.143], [7.404, 2.807, 6.079], [4.726, 8.61, 7.144], [8.807, 0.345, 8.591], [3.287, 2.171, 5.236], [7.628, 8.698, 16.253], [3.953, 1.818, 8.291], [2.144, 5.438, 12.827], [2.821, 0.724, 5.783], [2.701, 2.688, 14.461], [9.991, 2.781, 5.623], [4.378, 4.242, 10.99], [9.069, 2.975, 8.093], [4.284, 7.031, 16.291], [6.768, 6.92, 7.343], [9.789, 1.638, 8.65], [0.836, 6.633, 6.603], [4.253, 2.713, 13.994], [7.237, 9.408, 7.097], [4.898, 9.131, 11.571], [10.224, 1.476, 10.245], [10.392, 7.822, 13.407], [3.229, 7.18, 5.529], [1.272, 0.677, 5.269], [0.66, 0.964, 12.808], [6.101, 6.705, 11.164], [6.034, 8.536, 9.342], [0.999, 8.281, 15.802], [6.22, 5.386, 19.964], [8.879, 1.998, 20.163], [10.082, 5.436, 23.771], [2.025, 5.442, 23.81], [7.593, 3.694, 22.002], [2.484, 5.383, 18.461], [0.877, 0.186, 23.391], [2.078, 0.448, 16.305], [10.119, 3.685, 21.813], [2.026, 8.935, 23.81], [6.679, 7.222, 18.292], [4.826, 5.448, 23.752], [10.121, 0.287, 19.76], [3.457, 8.94, 22.276], [10.378, 3.722, 19.693], [1.585, 6.846, 14.366], [3.808, 8.822, 20.142], [4.828, 1.947, 23.754], [1.016, 5.439, 19.929], [10.119, 7.188, 21.814], [4.868, 7.192, 21.793], [6.168, 1.914, 19.682], [3.688, 1.937, 20.135], [8.71, 5.443, 22.298], [1.622, 7.21, 18.239], [8.709, 1.944, 22.298], [0.877, 7.188, 23.392], [7.595, 7.195, 22.002], [6.118, 0.196, 23.385], [4.826, 8.945, 23.75], [2.008, 9.124, 17.318], [0.878, 3.687, 23.393], [2.339, 0.188, 21.992], [4.867, 3.691, 21.797], [6.439, 3.837, 17.95], [8.86, 0.247, 18.203], [3.678, 5.493, 20.128], [6.119, 3.694, 23.385], [9.024, 5.559, 20.083], [6.297, 9.048, 19.901], [7.266, 5.445, 23.815], [9.003, 3.682, 18.262], [2.341, 3.691, 21.995], [10.082, 8.944, 23.77], [7.655, 9.018, 18.411], [9.266, 7.352, 18.07], [2.028, 1.937, 23.81], [7.93, 2.352, 16.327], [6.119, 7.195, 23.382], [8.124, 5.45, 16.424], [0.892, 9.457, 18.983], [5.142, 7.212, 19.71], [7.692, 5.463, 18.49], [0.861, 1.893, 19.612], [3.458, 1.94, 22.278], [7.269, 1.947, 23.82], [7.591, 0.197, 22.004], [5.084, 3.661, 19.634], [7.266, 8.947, 23.816], [3.457, 5.443, 22.278], [4.947, 0.141, 19.669], [2.338, 7.19, 21.991], [8.709, 8.946, 22.296], [9.047, 8.914, 20.139], [3.611, 0.11, 18.158], [3.732, 3.725, 18.123], [4.866, 0.194, 21.797], [10.086, 1.937, 23.766], [10.117, 0.184, 21.811], [0.017, 7.27, 19.628], [7.667, 1.973, 18.267], [3.845, 8.592, 16.428], [1.524, 1.25, 14.491], [4.285, 6.507, 17.84], [0.3, 5.654, 15.254], [2.415, 2.006, 18.153], [3.178, 10.478, 14.02], [6.27, 0.123, 17.832], [4.677, 0.184, 16.185], [7.865, 8.043, 13.826], [6.678, 3.857, 15.558], [9.4, 7.234, 15.858], [4.374, 5.677, 12.528], [4.189, 9.285, 13.281], [9.846, 3.774, 16.082], [8.82, 2.212, 12.235], [1.093, 3.922, 17.871], [5.705, 7.02, 15.376], [0.224, 2.003, 15.334], [5.69, 9.454, 14.481], [8.494, 4.03, 14.108], [3.402, 7.69, 13.41]]}, "structure_after_r2SCAN": {"cell_angstrom": [10.5, 10.5, 29.0], "elements": "Si O O O O O Si O O O O O Si Si O Si O O O Si O O O Si O Si Si Si O O Si Si O Si Si Si O O O Si Si O Si O O Si O O O O O Si O Si O O O O Si O Si O Si O O O O O O O O O O O O O O O Hf Hf O O O O O Hf Hf Hf Hf O O O O O O O Hf O Hf Hf O Hf O Hf Hf O O O O O Hf O O O O O O Hf O O O Hf O O Hf Hf O Hf O O Hf O Hf Hf O Hf O O O O O O Hf Hf O Ti O O Ho O O Ho O Ho Ho Ho Ti Ho O O O O O O O", "tags": "110111110011111110000100100001110110001000001000001010101010001011100111111222121221212111212211212222212221112112122112121111122212212211122211111111111111111111111", "positions_angstrom": [[9.923, 1.084, 11.752], [1.71, 5.41, 10.183], [5.498, 1.942, 7.749], [3.232, 6.386, 15.392], [7.85, 4.868, 11.568], [3.737, 7.199, 10.213], [2.417, 6.606, 9.392], [5.017, 4.355, 13.897], [8.62, 5.064, 6.65], [3.021, 6.167, 7.956], [4.361, 2.183, 12.472], [10.397, 4.478, 11.906], [5.13, 8.04, 10.485], [8.945, 3.929, 12.41], [5.559, 2.16, 14.93], [6.858, 8.448, 14.572], [8.694, 7.503, 11.192], [2.45, 4.68, 5.746], [6.457, 4.384, 7.978], [3.416, 8.642, 6.21], [3.221, 0.674, 7.389], [8.079, 5.969, 9.245], [1.993, 8.897, 7.006], [6.089, 3.212, 6.927], [9.175, 10.069, 11.869], [8.752, 9.887, 7.272], [2.376, 6.126, 6.441], [6.188, 8.374, 7.761], [5.011, 3.895, 5.924], [3.852, 1.774, 9.892], [1.459, 4.61, 11.579], [3.724, 2.859, 11.123], [9.232, 0.253, 5.972], [7.724, 6.273, 10.787], [9.233, 8.508, 12.35], [0.744, 7.982, 7.533], [3.233, 3.182, 7.742], [9.786, 8.64, 7.444], [1.201, 7.654, 9.075], [7.53, 5.58, 7.765], [8.826, 3.444, 6.551], [0.48, 1.343, 7.589], [0.002, 1.269, 6.03], [3.533, 9.895, 5.18], [2.134, 3.142, 11.438], [3.462, 3.5, 6.143], [7.404, 2.807, 6.079], [4.726, 8.61, 7.144], [8.807, 0.345, 8.591], [3.287, 2.171, 5.236], [7.563, 9.098, 15.863], [3.953, 1.818, 8.291], [2.225, 5.516, 12.7], [2.821, 0.724, 5.783], [2.979, 2.715, 14.728], [9.991, 2.781, 5.623], [4.398, 4.293, 10.916], [9.069, 2.975, 8.093], [4.474, 7.292, 15.882], [6.768, 6.92, 7.343], [9.789, 1.638, 8.65], [0.836, 6.633, 6.603], [4.416, 2.825, 13.985], [7.237, 9.408, 7.097], [4.761, 9.354, 11.304], [10.289, 1.552, 10.195], [10.6, 8.007, 13.025], [3.229, 7.18, 5.529], [1.272, 0.677, 5.269], [0.713, 0.918, 12.697], [6.128, 6.843, 11.174], [6.093, 8.555, 9.327], [1.215, 8.582, 15.418], [6.474, 5.764, 19.549], [9.225, 2.36, 19.709], [10.365, 5.827, 23.287], [2.308, 5.833, 23.326], [7.876, 4.085, 21.518], [2.753, 5.74, 17.923], [1.16, 0.578, 22.907], [1.608, 0.72, 16.148], [10.403, 4.077, 21.33], [2.309, 9.326, 23.326], [6.984, 7.605, 17.926], [5.11, 5.839, 23.268], [10.496, 0.657, 19.274], [3.741, 9.332, 21.792], [10.713, 4.083, 19.222], [1.724, 7.124, 14.081], [4.056, 9.248, 19.599], [5.111, 2.338, 23.27], [1.307, 5.805, 19.42], [10.402, 7.579, 21.33], [5.151, 7.584, 21.31], [6.437, 2.318, 19.324], [3.935, 2.276, 19.589], [8.993, 5.835, 21.814], [1.91, 7.57, 17.755], [8.993, 2.335, 21.814], [1.161, 7.58, 22.909], [7.878, 7.587, 21.519], [6.401, 0.587, 22.902], [5.11, 9.336, 23.266], [2.293, 9.477, 16.922], [1.162, 4.078, 22.909], [2.622, 0.579, 21.508], [5.15, 4.082, 21.313], [6.71, 4.192, 17.579], [9.184, 0.593, 17.776], [3.935, 5.851, 19.642], [6.403, 4.086, 22.901], [9.321, 5.956, 19.637], [6.552, 9.431, 19.522], [7.55, 5.837, 23.331], [9.264, 4.076, 17.876], [2.625, 4.082, 21.511], [10.366, 9.335, 23.286], [7.957, 9.38, 18.101], [9.546, 7.803, 17.639], [2.312, 2.328, 23.326], [8.17, 2.66, 16.015], [6.403, 7.586, 22.898], [8.313, 5.843, 16.064], [1.229, 9.702, 18.679], [5.417, 7.593, 19.262], [7.948, 5.826, 18.122], [1.19, 2.255, 19.0], [3.742, 2.331, 21.794], [7.553, 2.338, 23.336], [7.874, 0.588, 21.52], [5.312, 4.047, 19.167], [7.55, 9.338, 23.332], [3.741, 5.834, 21.794], [5.165, 0.55, 19.197], [2.622, 7.582, 21.507], [8.992, 9.337, 21.812], [9.332, 9.304, 19.702], [3.938, 0.504, 17.43], [4.017, 4.107, 17.603], [5.149, 0.585, 21.313], [10.37, 2.329, 23.282], [10.401, 0.575, 21.327], [0.34, 7.665, 19.174], [7.964, 2.323, 17.953], [4.116, 8.876, 15.928], [1.552, 1.424, 14.355], [4.61, 6.853, 17.429], [0.404, 6.005, 14.985], [2.696, 2.403, 17.448], [3.226, 10.633, 13.887], [6.637, 0.533, 17.583], [5.464, 0.261, 15.838], [8.12, 8.11, 13.596], [6.864, 4.151, 15.312], [9.575, 7.608, 15.501], [4.428, 5.751, 12.425], [4.191, 9.474, 13.061], [10.009, 4.163, 15.75], [8.886, 2.31, 12.159], [1.351, 4.289, 17.349], [5.858, 7.157, 14.921], [0.348, 2.563, 14.7], [5.894, 9.571, 13.911], [8.585, 4.289, 13.916], [3.533, 7.799, 13.151]]}, "notes_on_the_results": {"known_limit": "Where our DFT code holds a lanthanide's 4f shell in the core, it uses pslibrary's PAW files with an added f projector. That projector was set by agreement with VASP, so a repeat in VASP isn't wholly independent. "}, "run_times": ["melt and quench of 2 cells with the learned potential PET-MAD, 64 runs (165 atoms): 2,099 to 6,058 s each on 4 vCPUs (AMD EPYC, Intel Xeon).", "r²SCAN relaxation in our DFT code, 128 runs (165 atoms): 140 to 911 s each on 16 vCPUs (AMD EPYC, Intel Xeon).", "HSE06 single point in our DFT code, 4 runs (165 atoms): 481 to 736 s each on 16 vCPUs (AMD EPYC)."]}